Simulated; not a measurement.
{"formula": "MoPt5", "space_group": "Cmmm", "property": "relaxed structure and formation energy", "method": {"name": "r²SCAN", "program": "our DFT code", "known_error": "On alloys and other crystals with few anions or none in our tests, it missed measured formation enthalpies by 0.05 eV per atom and volumes by 1.5% on average. Its competing phases and elements may have used any of our builds. Put on one zero, their energies agreed within 0.13 meV per atom in nine of ten, but about one magnetic run in fifty ended in another state."}, "notes": ["A learned potential took the relaxation's first steps, and DFT finished it. No distortion of lower symmetry was looked for, except any that an order of spins or orbitals brings, so the crystal may be unstable against one.", "The values with spin–orbit coupling rest on a further run, with no atom moved and the spins started along c. All the others leave it out. In our tests on six compounds, our DFT code and VASP differed by 0.01 eV per atom on average in the coupling's effect on the formation energy.", "The hull is built from a list of measured and predicted phases of these elements, in the same method. Most of those were relaxed by a learned potential and then loosely by DFT, which in a few left the potential's cell as it was.", "In our tests the cohesive energies of 22 transition metals missed by 0.4 eV per atom on average, and a compound carries its elements' errors in proportion.", "The states at the Fermi level are averaged over about 0.1 eV.", "A label such as Pt1 counts that element's sites, in the structure's order.", "The formation energy is relative to bcc Mo and fcc Pt.", "Our list of phases has no other structure of this formula, so none was compared.", "r²SCAN can give a metal moments that are too large, or that the real one lacks, and can choose the wrong order."], "caution": "Some of these results are doubtful; see the notes after them.", "values": {"formation_energy_eV_per_atom": -0.207, "energy_above_hull_meV_per_atom": 40, "cohesive_energy_eV_per_atom": 5.88, "band_gap_eV": 0.0, "states_at_fermi_level_per_eV_per_atom": 0.96, "unenhanced_sommerfeld_coefficient_mJ_per_K2_per_mol_of_atoms": 2.26, "density_g_per_cm3": 19.41, "volume_Å3_per_atom": 15.27, "magnetic_order": "ferromagnetic", "kind_of_order_is_decided_in_this_method": false, "net_moment_μB_per_formula_unit": 0.71, "formation_energy_with_spin_orbit_eV_per_atom": -0.196, "band_gap_with_spin_orbit_eV": 0.0, "dimensions_of_bonding": 3, "is_polar": false, "nearest_neighbours_Å": {"Mo–Pt": 2.71, "Pt–Pt": 2.73}, "neighbours": {"Mo": "12 Pt (4 at 2.71, 4 at 2.77 and 4 at 2.78 Å) [cuboctahedron]", "Pt1": "8 Pt (4 at 2.73 and 4 at 2.76 Å) and 4 Mo at 2.78 Å [cuboctahedron]", "Pt2": "2 Mo at 2.71 Å and 10 Pt at 2.73 to 2.91 Å [cuboctahedron]", "Pt3": "10 Pt at 2.76 to 2.88 Å and 2 Mo at 2.77 Å [cuboctahedron]"}, "shortest_distances_of_other_pairs_Å": {"Mo–Mo": 3.91}, "lowest_mixture_of_other_formulas": [{"formula": "MoPt4", "space_group": "I4/m", "share_of_atoms": 0.625, "formation_energy_eV_per_atom": -0.279, "structure_is_by_analogy": true}, {"formula": "MoPt8", "space_group": "I4/mmm", "share_of_atoms": 0.375, "formation_energy_eV_per_atom": -0.194, "structure_is_from": "Alexandria"}], "energy_above_that_mixture_meV_per_atom": 40}, "structure": {"cell": {"a": 3.907, "b": 11.852, "c": 3.958}, "sites": [["Mo", "2a", 0, 0, 0], ["Pt", "2c", 0.5, 0, 0.5], ["Pt", "4i", 0, 0.3409, 0], ["Pt", "4j", 0, 0.164, 0.5]], "relaxed_in": "r²SCAN", "before_relaxation": {"source": "a calculated one from the Alexandria database", "space_group": "Cmmm", "cell": {"a": 3.934, "b": 11.935, "c": 3.991}, "sites": [["Mo", "2a", 0, 0, 0], ["Pt", "2c", 0.5, 0, 0.5], ["Pt", "4i", 0, 0.3408, 0], ["Pt", "4j", 0, 0.1637, 0.5]]}}, "notes_on_the_results": {"notes": ["The relaxed crystal is itself among the listed phases, one from Alexandria.", "The magnetic order is undecided, since the lowest states are too close to rank with confidence.", "Its states at the Fermi level have no value with spin–orbit coupling, since the ground state and the further runs with it and without it don't all have the same net moment, which may or may not be the coupling's doing.", "The moments vanish in a run with spin–orbit coupling, so the magnetic order that is given may exist only without it."]}, "run_times": {"relaxation_and_ground_state": ["The learned potential PET-MAD, first guess at the structure, which DFT may not use (6 atoms): 13 s on 4 vCPUs (Intel Xeon).", "Our DFT code, r²SCAN single point, 9 runs: from 7 s (6 atoms, 120 k-points, spin-polarised) to 39 s (6 atoms, 972 k-points, spin-polarised) on 4 vCPUs (AMD EPYC), summing to 2.9 min.", "Our DFT code, r²SCAN single point, 3 runs (spin-polarised): from 14 s (12 atoms, 200 k-points, light settings) to 32 s (24 atoms, 120 k-points, light settings) on 16 vCPUs (AMD EPYC), summing to 66 s.", "Our DFT code, r²SCAN relaxation, 4 runs (spin-polarised): from 12 s (6 atoms, 400 k-points, 5 steps) to 33 s (12 atoms, 486 k-points, 4 steps) on 16 vCPUs (AMD EPYC), summing to 81 s.", "Our DFT code, r²SCAN single point, 2 runs (12 atoms, spin-polarised, light settings): 50 s (162 k-points) and 55 s (189 k-points) on 4 vCPUs (AMD EPYC).", "Our DFT code, r²SCAN single point (12 atoms, 270 k-points, spin-polarised, light settings): 29 s on 16 vCPUs (AMD EPYC).", "Our DFT code, r²SCAN single point with band energies (6 atoms, 972 k-points, bands at 375 k-points, spin-polarised): 22 s on 16 vCPUs (AMD EPYC).", "Our DFT code, r²SCAN single point with density of states (6 atoms, 288 k-points, 2,304-point k-mesh for the density of states, spin-polarised): 16 s on 16 vCPUs (AMD EPYC).", "Our DFT code, r²SCAN+SOC single point with density of states, 2 runs (6 atoms, 288 k-points, 2,304-point k-mesh for the density of states): 41 to 55 s each on 16 vCPUs (AMD EPYC).", "Our DFT code, r²SCAN+SOC single point with density of states (6 atoms, 288 k-points, 2,304-point k-mesh for the density of states): 3.9 min on 16 vCPUs (AMD EPYC).", "Together these used 2.7 vCPU-hours."]}}